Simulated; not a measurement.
{"material": "amorphous SiO₂/largely crystalline HfO₂ with an oxide layer of 75% B and 25% Hg", "family": "dipole layers between amorphous silica and largely crystalline hafnia", "design": {"dopant": "Hg", "codopant": "B", "share": 75}, "added_cations_1e14_per_cm2": {"B": 5.44, "Hg": 1.81}, "method": "Learned potentials made this structure. NEP89 quenched the two films, and PET-MAD relaxed them, and then, with every mass set to 25 u, melted the middle of the stack at 5000 K, held it at 3200 K for 4.5 ps, cooled it to 1400 K in 9 ps and then to 100 K, and relaxed it. r²SCAN at 500 eV (PAW, Γ point, dipole correction) then relaxed it for up to 12 steps, towards 0.12 eV/Å. Atoms tagged 0 stayed where the potentials put them, and those tagged 2 moved as one body. The undoped stacks' and crystalline oxides' values were calculated beforehand in the DFT code, with the same PAW files. A threshold shift is the vacuum step of a blank, which is the same stack with a layer of HfO₂, less this stack's.", "check_against_measurements": "This method missed its check: for six elements, differences between mean shifts were 0.32 V off, where 0.25 was allowed and predicting no change gives 0.44. That supports a large change's direction, and not its size. The other quantities are unchecked. No measured shift was compared for B. No measured shift was compared for Hg.", "limits": "There is no silicon channel, gate metal or fixed charge, and the layer was put at the interface by hand. The potentials have no explicit long-range electrostatics. PET-MAD's energies favour large dipoles more than r²SCAN's do, so it probably exaggerates differences between layers. The slab's free faces can set its gap. The melt's height is fixed by an assumed volume for each oxide, which the added thickness mostly repeats.", "note": "This is one small glass. Its step scatters from glass to glass by 0.6 to 1.2 V, depending on the layer, so only the mean of many is a prediction. A state's shares are as the DFT code divides it among the atoms, and another division would give other shares.", "zero_of_the_shifts": "The blank only adds HfO₂ to HfO₂, which should shift nothing, yet its vacuum step lies 0.26 ± 0.05 V from that of the stack with no layer, for an unknown cause. So the zero of these shifts is unsure by about that much, and those from the blank were mostly more negative than the measured ones.", "threshold_shift_of_all_cells_V": {"mean": -0.563, "standard_error": 0.1, "cells": 96, "mean_from_the_stack_with_no_layer": -0.303}, "r2SCAN": {"vacuum_step_hafnia_less_silica_eV": -0.569, "slab_gap_eV": 1.883, "highest_filled_state_shares": {"Si": 0.0, "O": 0.94, "Hf": 0.05, "B": 0.0, "Hg": 0.0}, "lowest_empty_state_shares": {"Si": 0.0, "O": 0.47, "Hf": 0.03, "B": 0.02, "Hg": 0.47}, "threshold_shift_V": -1.209, "largest_force_left_eV_per_angstrom": 0.752, "dopants": {"B": {"effective_coordination_number": 2.92, "oxygen_bond_angstrom": 1.367, "share_of_its_oxygens_on_Si": 0.31, "share_of_its_oxygens_on_Hf": 0.62}, "Hg": {"effective_coordination_number": 2.06, "oxygen_bond_angstrom": 2.071, "share_of_its_oxygens_on_Si": 0.2, "share_of_its_oxygens_on_Hf": 0.6}}, "Si_O_Si_bridges": 43, "oxygens_on_one_Si": 10, "O_O_bonds": 0}, "structure_from_the_learned_potentials": {"cell_angstrom": [10.5, 10.5, 29.0], "elements": "Si O O Si O O O O O O O O O O Si O O O O Si O Si O Si O O O Si O O Si O Si Si O O O O O Si O O Si Si Si Si Si O O O O O O Si Si O O O Si Si Si Si O O O O O O Si Si O O O O O Hf O O Hf Hf O O O Hf Hf O Hf O Hf O O Hf O O O O O O O O O O Hf Hf O Hf O Hf Hf Hf O O Hf O O O O O O O O Hf O O O O O O Hf O O Hf O Hf Hf O Hf O Hf Hf Hf O O O B B O O Hg O O O O O O O B Hg B B O B O", "tags": "0110000011001011011111110101001001100110111010111110011011000011000001101222211212122212221112222212212111211111211122111211212112221111222121221111111111111111111", "positions_angstrom": [[5.218, 5.362, 8.098], [0.903, 6.249, 11.649], [8.182, 3.765, 9.427], [4.324, 3.213, 6.209], [1.137, 1.319, 6.024], [6.629, 0.207, 6.227], [0.399, 10.289, 8.179], [4.559, 6.758, 7.539], [2.703, 3.23, 10.329], [1.956, 1.584, 12.244], [2.836, 3.386, 5.567], [2.194, 7.564, 6.755], [1.056, 8.192, 9.84], [7.838, 1.337, 8.344], [1.736, 3.911, 9.24], [7.162, 6.768, 10.245], [4.456, 1.588, 6.338], [9.049, 8.764, 9.925], [5.4, 6.841, 12.043], [5.932, 9.722, 15.99], [5.156, 5.376, 9.692], [4.24, 9.999, 9.531], [3.398, 0.677, 10.255], [6.053, 2.859, 11.784], [0.028, 6.51, 5.606], [6.615, 0.691, 15.885], [10.154, 7.907, 7.76], [1.737, 6.807, 10.394], [5.563, 3.87, 5.333], [4.366, 4.037, 7.631], [8.483, 1.244, 12.419], [4.326, 9.26, 6.386], [7.028, 4.199, 6.034], [9.445, 4.751, 9.198], [9.502, 6.108, 10.053], [3.38, 8.829, 8.751], [7.637, 2.713, 6.243], [4.992, 9.18, 10.719], [4.5, 2.428, 12.063], [1.472, 2.885, 6.303], [1.29, 3.201, 14.149], [8.642, 7.479, 12.271], [4.377, 8.033, 11.696], [0.607, 7.782, 6.436], [0.956, 1.73, 13.518], [0.201, 0.11, 6.557], [8.626, 7.336, 10.677], [6.335, 4.469, 11.791], [10.295, 9.489, 14.003], [1.208, 9.033, 15.851], [8.048, 10.288, 12.872], [1.792, 2.91, 7.895], [9.182, 0.542, 6.246], [6.055, 5.829, 10.967], [7.819, 2.193, 9.699], [9.522, 5.233, 7.656], [6.308, 2.265, 10.283], [0.175, 3.8, 9.64], [10.381, 8.952, 8.992], [7.81, 1.194, 6.742], [5.103, 0.162, 6.779], [3.623, 8.076, 7.325], [1.987, 5.567, 9.275], [8.749, 1.459, 10.801], [5.194, 0.178, 8.387], [0.514, 9.245, 5.722], [6.644, 5.122, 7.33], [0.252, 3.848, 5.83], [9.777, 5.136, 6.069], [3.16, 1.962, 11.234], [9.885, 1.733, 13.118], [8.309, 4.967, 5.347], [7.815, 1.529, 18.576], [5.452, 8.518, 21.843], [5.453, 5.799, 21.658], [1.955, 7.054, 23.24], [1.954, 5.8, 21.658], [4.781, 4.884, 14.939], [8.656, 5.525, 19.484], [5.45, 1.798, 23.232], [7.216, 9.856, 20.035], [3.7, 0.505, 23.596], [5.447, 9.627, 17.552], [7.201, 9.636, 22.128], [0.202, 4.391, 22.146], [1.949, 3.273, 21.85], [2.99, 8.79, 16.976], [7.198, 2.945, 23.666], [8.948, 1.798, 23.234], [8.951, 3.276, 21.853], [7.315, 2.856, 16.679], [3.942, 3.38, 18.438], [10.491, 1.534, 18.948], [7.201, 8.2, 23.662], [1.945, 0.55, 21.645], [8.956, 5.804, 21.664], [8.948, 0.551, 21.645], [1.954, 8.52, 21.842], [3.826, 7.167, 19.935], [0.199, 2.945, 23.667], [5.45, 0.547, 21.644], [2.233, 2.49, 19.092], [3.701, 4.388, 22.138], [1.825, 0.522, 19.485], [0.264, 4.745, 19.983], [5.501, 6.079, 19.495], [3.703, 8.202, 23.661], [2.204, 6.235, 19.539], [8.519, 8.6, 13.917], [0.503, 3.42, 18.409], [3.724, 3.385, 16.362], [3.741, 4.609, 20.07], [5.452, 7.052, 23.241], [4.213, 7.25, 17.374], [5.109, 1.901, 18.844], [3.678, 10.032, 20.05], [7.198, 0.504, 23.601], [3.705, 5.757, 23.613], [4.373, 9.454, 15.323], [8.866, 3.68, 18.288], [5.102, 4.959, 17.852], [3.702, 9.636, 22.125], [7.262, 6.926, 19.228], [2.288, 4.939, 17.98], [7.202, 5.757, 23.619], [6.894, 8.747, 15.177], [8.952, 8.523, 21.85], [0.296, 9.751, 20.045], [9.016, 0.085, 19.319], [5.452, 3.272, 21.847], [0.21, 5.758, 23.622], [1.948, 1.798, 23.233], [9.212, 9.39, 17.781], [5.463, 0.084, 19.343], [10.204, 7.897, 17.031], [1.621, 7.678, 18.083], [0.203, 9.638, 22.126], [0.197, 0.503, 23.602], [8.954, 7.055, 23.247], [3.609, 5.674, 16.364], [7.201, 4.39, 22.144], [2.577, 0.005, 17.775], [3.699, 2.946, 23.662], [0.206, 8.201, 23.66], [4.73, 3.622, 15.42], [7.982, 2.672, 17.884], [7.213, 2.256, 12.751], [0.644, 3.284, 16.442], [1.442, 5.9, 13.493], [3.163, 7.291, 10.967], [6.981, 4.543, 20.072], [5.599, 2.632, 15.092], [1.697, 5.165, 15.379], [1.379, 0.595, 14.613], [3.249, 7.422, 15.0], [3.992, 8.728, 13.1], [0.785, 9.863, 14.816], [8.553, 4.812, 14.787], [6.505, 2.037, 15.915], [1.203, 3.835, 15.366], [9.361, 7.399, 15.332], [3.908, 8.457, 14.422], [9.763, 6.288, 18.031]]}, "structure_after_r2SCAN": {"cell_angstrom": [10.5, 10.5, 29.0], "elements": "Si O O Si O O O O O O O O O O Si O O O O Si O Si O Si O O O Si O O Si O Si Si O O O O O Si O O Si Si Si Si Si O O O O O O Si Si O O O Si Si Si Si O O O O O O Si Si O O O O O Hf O O Hf Hf O O O Hf Hf O Hf O Hf O O Hf O O O O O O O O O O Hf Hf O Hf O Hf Hf Hf O O Hf O O O O O O O O Hf O O O O O O Hf O O Hf O Hf Hf O Hf O Hf Hf Hf O O O B B O O Hg O O O O O O O B Hg B B O B O", "tags": "0110000011001011011111110101001001100110111010111110011011000011000001101222211212122212221112222212212111211111211122111211212112221111222121221111111111111111111", "positions_angstrom": [[5.218, 5.362, 8.098], [0.936, 6.235, 11.558], [8.188, 3.792, 9.429], [4.324, 3.213, 6.209], [1.137, 1.319, 6.024], [6.629, 0.207, 6.227], [0.399, 10.289, 8.179], [4.559, 6.758, 7.539], [2.731, 3.26, 10.306], [1.947, 1.6, 12.178], [2.836, 3.386, 5.567], [2.194, 7.564, 6.755], [1.069, 8.214, 9.834], [7.838, 1.337, 8.344], [1.751, 3.925, 9.212], [7.151, 6.806, 10.298], [4.456, 1.588, 6.338], [9.054, 8.781, 9.932], [5.38, 6.848, 12.067], [5.932, 10.001, 15.852], [5.174, 5.378, 9.7], [4.248, 9.995, 9.514], [3.413, 0.671, 10.257], [6.047, 2.876, 11.768], [0.028, 6.51, 5.606], [6.708, 0.932, 15.694], [10.154, 7.907, 7.76], [1.771, 6.821, 10.305], [5.563, 3.87, 5.333], [4.366, 4.037, 7.631], [8.539, 1.334, 12.351], [4.326, 9.26, 6.386], [7.028, 4.199, 6.034], [9.458, 4.766, 9.193], [9.488, 6.123, 10.056], [3.38, 8.829, 8.751], [7.637, 2.713, 6.243], [5.033, 9.173, 10.688], [4.501, 2.436, 12.056], [1.472, 2.885, 6.303], [1.4, 3.287, 14.056], [8.693, 7.529, 12.274], [4.382, 8.048, 11.661], [0.607, 7.782, 6.436], [0.973, 1.837, 13.441], [0.201, 0.11, 6.557], [8.629, 7.357, 10.668], [6.335, 4.484, 11.817], [10.043, 9.46, 14.654], [1.488, 9.12, 15.764], [8.213, 10.329, 12.797], [1.792, 2.91, 7.895], [9.182, 0.542, 6.246], [6.047, 5.841, 10.979], [7.82, 2.226, 9.665], [9.522, 5.233, 7.656], [6.319, 2.286, 10.279], [0.199, 3.839, 9.66], [10.381, 8.952, 8.992], [7.81, 1.194, 6.742], [5.103, 0.162, 6.779], [3.623, 8.076, 7.325], [2.019, 5.584, 9.208], [8.79, 1.51, 10.755], [5.194, 0.178, 8.387], [0.514, 9.245, 5.722], [6.644, 5.122, 7.33], [0.252, 3.848, 5.83], [9.777, 5.136, 6.069], [3.177, 1.98, 11.188], [9.892, 1.88, 13.088], [8.309, 4.967, 5.347], [8.017, 1.738, 18.152], [5.525, 8.723, 21.654], [5.526, 6.004, 21.469], [2.028, 7.258, 23.051], [2.027, 6.005, 21.469], [4.879, 5.096, 14.79], [8.718, 5.8, 19.364], [5.523, 2.003, 23.043], [7.318, 10.11, 19.804], [3.773, 0.71, 23.407], [5.425, 9.921, 17.395], [7.274, 9.841, 21.94], [0.275, 4.596, 21.957], [2.022, 3.478, 21.661], [3.215, 8.997, 17.018], [7.271, 3.15, 23.477], [9.022, 2.003, 23.045], [9.024, 3.481, 21.664], [7.575, 3.138, 16.256], [4.067, 3.556, 18.277], [10.562, 1.81, 18.859], [7.274, 8.405, 23.473], [2.018, 0.754, 21.456], [9.029, 6.009, 21.475], [9.021, 0.756, 21.456], [2.027, 8.725, 21.653], [3.86, 7.399, 19.85], [0.272, 3.15, 23.478], [5.523, 0.752, 21.455], [2.353, 2.696, 18.903], [3.774, 4.593, 21.95], [1.878, 0.749, 19.333], [0.344, 4.955, 19.794], [5.532, 6.328, 19.285], [3.776, 8.406, 23.472], [2.294, 6.415, 19.416], [8.413, 8.688, 13.857], [0.651, 3.643, 18.276], [3.826, 3.549, 16.189], [3.853, 4.836, 19.852], [5.526, 7.257, 23.052], [4.439, 7.392, 17.43], [5.3, 2.139, 18.688], [3.73, 10.224, 19.82], [7.271, 0.708, 23.412], [3.778, 5.962, 23.424], [4.398, 9.733, 15.182], [8.954, 3.977, 17.974], [5.262, 5.1, 17.641], [3.776, 9.841, 21.936], [7.318, 7.162, 19.056], [2.395, 5.136, 17.802], [7.276, 5.962, 23.43], [6.847, 8.924, 15.1], [9.026, 8.728, 21.662], [0.365, 9.96, 19.841], [9.122, 0.302, 19.114], [5.525, 3.477, 21.658], [0.283, 5.962, 23.433], [2.021, 2.003, 23.044], [9.409, 9.531, 17.607], [5.533, 0.342, 19.276], [10.373, 8.062, 16.835], [1.732, 7.844, 17.931], [0.276, 9.843, 21.938], [0.27, 0.708, 23.413], [9.028, 7.26, 23.058], [3.756, 5.875, 16.288], [7.274, 4.595, 21.955], [2.548, 0.216, 17.593], [3.772, 3.151, 23.473], [0.28, 8.406, 23.471], [4.793, 3.827, 15.234], [8.195, 2.899, 17.566], [7.229, 2.255, 12.722], [0.609, 3.547, 16.276], [1.594, 5.931, 13.339], [3.177, 7.295, 10.943], [7.094, 4.76, 19.846], [5.677, 2.85, 14.852], [1.886, 5.284, 15.219], [1.278, 0.644, 14.506], [3.452, 7.596, 15.052], [3.977, 8.804, 13.036], [0.795, 9.96, 14.951], [8.374, 5.266, 15.79], [6.632, 2.27, 15.584], [1.326, 3.986, 15.242], [9.2, 7.082, 15.279], [3.971, 8.643, 14.374], [9.855, 6.535, 17.887]]}, "run_times": ["melt and quench of 2 cells with the learned potential PET-MAD, 64 runs (163 atoms): 2,008 to 6,392 s each on 4 vCPUs (AMD EPYC, Intel Xeon).", "r²SCAN relaxation, 120 runs (163 atoms): 135 to 1,587 s each on 16 vCPUs (AMD EPYC, Intel Xeon).", "HSE06 single point, 3 runs (163 atoms): 745 to 1,022 s each on 16 vCPUs (Intel Xeon)."]}